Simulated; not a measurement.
{"formula": "MnNiRuSn", "space_group": "F-43m", "property": "orbital make-up of the electronic states", "method": {"name": "r²SCAN, with Löwdin's projections of the states", "program": "our DFT code", "known_error": "In our tests on 61 crystals, our DFT code and VASP agreed within 0.05 eV on a centre and 1 point on a share nine times in ten, but another choice of orbitals often changes a share by 10 to 60% of itself, and typically moves a centre by 0.1 eV, or by 0.3 for an early metal's d and 0.7 for a metal's p."}, "notes": ["Our DFT code projects the states on free atoms' orbitals, made orthogonal by Löwdin's method, and our own script averages over energy, so counts and shares are approximate.", "A shell's centre is the mean energy of the middle 80% of its filled states, over all its element's atoms, and its marks are the means around their 10% and 90% points. Its count includes its share of the bonds, so a formally empty shell has one too.", "Energies are from the Fermi level, and states are counted down to −12 eV, or −17 for Sn 5s and Sn 5p. A shell may have gaps between its marks, so its centre is a mean and needn't be a level. Weight in a distant band can pull a mark far out, and the centre too.", "Densities of states are of both spins, and are converged to about 5%, except beside narrow peaks and in dips. Those at the Fermi level are averaged over about 0.1 eV, so beside a steep edge they take in its tail.", "The rest of the states lies in shells that aren't named, such as most elements' outer s, or in no orbital, as between the atoms. Most metals' empty p shells aren't projected on, so their neighbours' counts and shares take in part of that weight.", "These states are calculated without spin–orbit coupling, which would split Sn 5p.", "The remaining notes are on the crystal's structure and ground state.", "r²SCAN can give a metal moments that are too large, or that the real one lacks, and can choose the wrong order."], "structure": {"cell": {"a": 6.149}, "sites": [["Mn", "4a", 0, 0, 0], ["Ni", "4c", 0.25, 0.25, 0.25], ["Ru", "4d", 0.75, 0.75, 0.75], ["Sn", "4b", 0.5, 0.5, 0.5]], "relaxed_in": "r²SCAN", "starting_structure": "a calculated one from the Open Quantum Materials Database"}, "values": {"filled_shells": {"Mn 3d": {"electrons_per_atom": 5.6, "centre_eV": -2.93, "lower_mark_eV": -4.7, "upper_mark_eV": -1.2}, "Ni 3d": {"electrons_per_atom": 8.9, "centre_eV": -2.52, "lower_mark_eV": -4.1, "upper_mark_eV": -1.5}, "Ru 4d": {"electrons_per_atom": 7.7, "centre_eV": -2.48, "lower_mark_eV": -5.0, "upper_mark_eV": -1.0}, "Sn 5s": {"electrons_per_atom": 1.3, "centre_eV": -8.91, "lower_mark_eV": -10.2, "upper_mark_eV": -4.4}, "Sn 5p": {"electrons_per_atom": 3.0, "centre_eV": -4.38, "lower_mark_eV": -6.3, "upper_mark_eV": -1.5}}, "states_at_the_fermi_level_per_eV_per_atom": 0.27, "mean_states_per_eV_per_atom_in_ranges_from_the_fermi_level": {"−1.5 to 0 eV": 0.74, "−0.3 to 0 eV": 0.28, "0 to 0.3 eV": 0.3, "0 to 1.5 eV": 0.52}, "shares_at_the_fermi_level_percent": {"Ru 4d": 46, "Sn 5p": 17, "Mn 3d": 13, "Ni 3d": 9, "Sn 5s": 2, "the rest": 13}, "states_at_the_fermi_level_per_eV_per_atom_of_its_element": {"Mn 3d": 0.14, "Ni 3d": 0.1, "Ru 4d": 0.49, "Sn 5s": 0.02, "Sn 5p": 0.18}}, "ground_state": {"method": "r²SCAN", "program": "our DFT code", "energy_above_hull_meV_per_atom": 23, "magnetic_order": "ferromagnetic"}, "notes_on_the_results": {"notes": ["Within 1.5 eV of the Fermi level the density of states, per eV and atom and averaged over about 0.1 eV, is highest (1.81) at −1.15 eV. It stays above half of that from −2.83 to −0.98 eV, which reaches beyond those 1.5 eV. Within 1.5 eV of the Fermi level it is lowest (0.15) at the upper end of that range."]}, "run_times": {"this_property": ["Our DFT code, r²SCAN single point with density of states (4 atoms, 10×10×10 k-mesh, 19×19×19 k-mesh for the density of states, spin-polarised): 54 s on 4 vCPUs (AMD EPYC)."]}}